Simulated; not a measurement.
{"title": "A matched pair for the selective deposition of Ru: Ru(C₆H₆)(chd), with Hacac as the inhibitor, on Ru(0001) and on SiO₂", "precursor": "Ru(C₆H₆)(chd) [(benzene)(1,3-cyclohexadiene)ruthenium]", "inhibitor": "Hacac [acetylacetone (enol)]", "co-reactant": "H₂ [hydrogen]", "series": ["Selective deposition: each precursor, after Hacac [acetylacetone (enol)], on two surfaces. The first is bare Ru(0001), and the second is amorphous SiO₂ with 4.1 OH per nm²", "Selective deposition: Ru(C₆H₆)(chd) [(benzene)(1,3-cyclohexadiene)ruthenium], after each inhibitor, on two surfaces. The first is bare Ru(0001), and the second is amorphous SiO₂ with 4.1 OH per nm²"], "method": "Plane-wave PAW DFT, on periodic slabs. Learned potentials quenched any glass and proposed the poses and paths, and r²SCAN+rVV10 refined the lowest, so it gives the structures, bond lengths and charges. The other functionals' energies are single points on those structures, with hybrids only where the slab has a gap. A lower pose or path may exist, and only a few sorts of first reaction were searched. On a layer those were up to three sorts at what is left of the surface, and one attack on the inhibitor.", "known_errors": "Such calculations failed our test of whether they predict a measured selectivity. A kinetic rule, which we fixed beforehand, turned their energies into a call of growth on one surface, on the other, or with no selectivity. It was right for 22 of 50 published cases (44%), where always saying “no selectivity” is right for 25. Of the 25 selective cases it got 6 and had 3 backwards, and it called 9 of the other 25 selective. Where all the functionals agreed it was right for 19 of 38. On 24 further cases it got 11, as does that same guess. This tests the slabs, the energies and that rule together, and says nothing of any one energy's accuracy. The simpler comparisons of rates that are given here weren't tested themselves, and neither they nor the methods' agreement should be read as a forecast of whether or where a film grows. Each surface is one small, ideal patch, which is taken to stay as it is. A rate is that of the most reactive site that was found, however scarce, so a face with few such sites can seem as reactive as one with many. Steps, grain boundaries, dirt, later reactions, the precursor's decomposition in the gas and the growth of nuclei are left out, so a ratio of first steps' rates isn't a film's selectivity. This method's transition states missed our check against measurements: r²SCAN+rVV10 put 18 of 19, mostly of small molecules on silicon and metals, lower against the gas than experiments do, and was off by 0.38 eV on average (76% of their mean size, or 3.7 decades in a rate at 250 °C), and rev-vdW-DF2 by 0.30 eV (59%). A second check judged r²SCAN+rVV10's mean errors by pass marks that we fixed beforehand. Its measurements are mostly of small molecules, and its desorptions mostly of weakly bound ones, near 200 K. The 55 free-energy barriers to desorption from metals were 22% off, mostly too high, which passes, but is no better than guessing one value for all (rev-vdW-DF2 was 30% off, mostly too low, and misses). Without Au and Ag r²SCAN+rVV10's error is 32%, which would miss. The 31 on bare oxides and graphite were 18% off, which passes (rev-vdW-DF2 was 29% off, and misses). The 20 prefactors of desorption were 1.5 decades off, mostly too high, which only just passes, but is no better than guessing one value for all. The 16 free-energy barriers to a first reaction on metals were 26% off, mostly too low, which misses (rev-vdW-DF2 was 26% off, mostly too low, and misses). The 14 free-energy barriers to a layer's decomposition on metals were 51% off, mostly too high, which misses, and is no better than guessing one value for all (rev-vdW-DF2 was 50% off, and misses). The worst was four times too high, in a perfect layer that left its fragments no free site, and 3 more layers gave no value. The 10 chances that a precursor reacts at a collision were 4.2 decades off, too high in 8, which misses, and is no better than guessing one value for all (rev-vdW-DF2 was 4.0 decades off, too high in 8, and misses). About half of those references are our estimates from the dose that saturates a face, whereas the calculation is for its best site. The 12 chances that H₂ or CH₄ reacts at a collision with a metal were 1.6 decades off, too high in 12, which passes (rev-vdW-DF2 was 1.0 decades off, too high in 10, and passes). The 43 full layers' densities were 27% off, which misses. On metals the outcome was right for 42 of 43 molecules that react on heating, and 18 of 27 that leave whole, which misses. Another 5 of its slowest cases hadn't ended. No rate was checked for a precursor of Mo, Ru or Hf, on a native oxide, or for any precursor on a layer. The SiO₂ slab isn't in its lowest form. The values here count from the slab as it was prepared, unless they say otherwise.", "definitions": "Energies are electronic ones, in eV, with no zero-point term. A binding energy, a top and a reaction energy count from the surface and the molecule apart, and are negative where they lie lower. A reaction's top is its highest saddle, or what stands in for one, and its products may lie higher still. Its barrier is that top above the whole molecule's bound state, as it's given. No barrier was searched between that state and the gas or a path's start, so the desorption barrier is taken as the binding's size. A reaction's values are those of the site where its path was followed, and its product may lie lower at another. A table of the fastest reaction's rates takes each method's own fastest at each temperature. But on a layer each reaction's way in from the gas was followed too, and gives the top where it's the harder step. A layer's loss counts from the intact layer, with any co-reactant apart. It's that of one of the better-held molecules, so a weaker one may go sooner, and the last ones later. A method that has no value for it is given r²SCAN+rVV10's in the fates. Those and the uptakes are a freshly dosed layer's, before any co-reactant. A star marks what is bound to the surface, and ·H a molecule or ligand that has taken up a hydrogen.", "rates": {"about": "Rates are by transition-state theory, from each named method's energies on r²SCAN+rVV10's structures, with a value for each temperature. The spread is the range of the methods' logarithms. rev-vdW-DF2 and optB88-vdW are close kin, so their agreement shows little. Gases are ideal, with their translation, rigid rotation, symmetry number and spin. Calculated vibrations are r²SCAN+rVV10's harmonic ones, of the whole molecule and of the surface's light atoms that it engages. A small imaginary one counts as real, and any under 50 cm⁻¹ is raised to that. Estimated vibrations come from a rule of ours, which turns a gas's rigid motions into soft vibrations and is fitted to calculated ones, so their prefactors are only typical ones. On 919 calculated states, most of them outside that fit, it misses the free energy's thermal part by 12% on average (about 13-fold in a rate at 280 °C), and by far more with bulky ligands, so it's shifted to match a like calculated state where there is one. For a bulky precursor that is bonded or reacting on an insulator's layer, that shift instead comes from fits of ours to how tightly its structure is held, made on about 4,000 calculated states. With each face left out in turn, they miss those states' thermal part by 5% on average (about threefold in a rate at 250 °C). They're less sure in the most crowded states, and at a top that is no saddle. On a conductor's layer the same fits are used, and are less sure, since they were made on insulators. They're corrected there by half of their mean miss on the clean face, for that precursor or else for others. Every site is taken to cover 0.2 nm², to match the calculated one, to ignore its neighbours and to trap each molecule that strikes it while it's empty. Desorption follows from that by detailed balance. “At once” marks a constant over kT/h, about 10¹³ s⁻¹, where this theory fails and no spread is given. A reaction's rate is how fast an unreacted site is converted for good, if that were its only reaction. A product can fall back until its by-product leaves, or until a further step uses it up, which is assumed to take a second. Only the time that a site spends unreacted is counted, so a rate can exceed that step's. A reaction with no barrier, whose product lies below the bound molecule, is taken straight from the gas, with no wait as that molecule, so its rate is an upper limit. A layer's group that leaves as a molecule counts as lost only once it's in the gas. An H atom that splits off an arriving molecule on a metal is assumed not to return. The rate includes the wait for a molecule, so it can't exceed the collisions, and methods that all reach that limit may still differ on the barrier. Tunnelling, other conformers and a weakly bound molecule's free gliding are left out, so the spread isn't the whole error. These are single steps on an ideal face, and not rates of growth.", "celsius": [150, 250, 350], "pressures_Pa": {"precursor": 10, "inhibitor": 100, "co-reactant": 100}}, "surfaces": {"Ru(0001)": {"is": "bare Ru(0001)", "work_function_eV": {"r²SCAN+rVV10": 5.15}}, "SiO₂": {"is": "amorphous SiO₂ with 4.1 OH per nm²", "note": "This is one patch of 1.5 nm² of one glass, whose sites differ from each other and from other patches'. It has strained small rings, and hollows about 5 Å deep.", "slab's_band_edges_from_the_vacuum_eV": {"r²SCAN+rVV10": {"highest_filled": -8.15, "lowest_empty": -1.93}, "HSE06-D3(BJ)": {"highest_filled": -9.09, "lowest_empty": -1.75}}}}, "precursor_on_the_clean_surfaces": {"Ru(0001)": {"cell": "1.01 nm², 64 atoms before the gas, 3×3 k-points and 510 eV", "doubts": ["Some of these results are doubtful; see the notes after them."], "whole_molecule": {"held_by": "3 bonds between its Ru and the face's Ru and 8 bonds between its C and the face's Ru", "shortest_distances_Å": {"its Ru to the face's Ru": 2.24, "its C to the face's Ru": 2.18}, "its_most_stretched_bond": "Ru–C, by 113%", "bader_charge_of_the_bound_molecule_e": -0.78, "binding_energy_eV": {"r²SCAN+rVV10": -4.02, "rev-vdW-DF2": -3.43, "optB88-vdW": -3.23, "spread": "0.79 eV (20%)"}, "vibrations": "calculated", "desorption": {"log10_prefactor_per_second_at_250_C": 19.8, "log10_rate_constant_per_second": {"r²SCAN+rVV10": [-29.0, -19.7, -13.3], "rev-vdW-DF2": [-21.9, -13.9, -8.5], "optB88-vdW": [-19.6, -12.0, -6.9], "spread": [9.4, 7.7, 6.4]}}}, "fastest_reaction_by_r²SCAN+rVV10_at_250_C": {"equation": "Ru(C₆H₆)(chd) → C₁₂H₁₃Ru* + H*, by C–H scission", "doubts": ["Its top is the highest structure on the lowest way through all that DFT's search calculated, and may be no true saddle.", "Some of these results are doubtful; see the notes after them."], "sort": "scission of one of its C–H bonds", "lengths_at_its_top_Å": {"C–H, parting": 1.62}, "bader_charge_of_the_gas's_atoms_at_its_end_e": -1.18, "barrier_eV": {"r²SCAN+rVV10": 0.5, "rev-vdW-DF2": 0.48, "optB88-vdW": 0.54, "spread": "0.06 eV (12%)"}, "reaction_energy_eV": {"r²SCAN+rVV10": -4.11, "rev-vdW-DF2": -3.49, "optB88-vdW": -3.22, "spread": "0.89 eV (22%)"}, "vibrations": "calculated", "log10_prefactor_per_second_at_250_C": 13.5, "notes_on_the_results": {"doubts": ["An approximate top stands in for its transition state, so its rate is rough. By r²SCAN+rVV10 at 250 °C its H could return within a second, so its rate holds only if that H is carried off.", "On its path the molecule comes near its periodic image, so the values include that contact."]}}, "log10_rate_of_the_fastest_reaction_per_site_per_second": {"r²SCAN+rVV10": [4.2, 4.2, 4.1], "rev-vdW-DF2": [4.2, 4.2, 4.1], "optB88-vdW": [4.2, 4.2, 4.1], "spread": [0.0, 0.0, 0.0]}, "other_reactions": [{"equation": "Ru(C₆H₆)(chd) → Ru(chd)* + C₆H₆*", "doubts": ["Some of these results are doubtful; see the notes after them."], "r²SCAN+rVV10": {"reaction_energy_eV": -4.12}, "notes_on_the_results": {"doubts": ["At 250 °C its product mostly falls back.", "One of its bonds parts where no saddle was located, so its saddle is that of another stage.", "On its path the molecule comes near its periodic image, so the values include that contact."]}}], "notes_on_the_results": {"doubts": ["The bound molecule comes within 2.1 Å of its periodic image, so its energy includes that contact.", "The bound molecule has a bond far longer than in the gas (Ru–C, by 113%), so it's only loosely called whole. Its binding, and the barriers that count from it, are those of a molecule that has already opened or partly come apart."]}}, "SiO₂": {"cell": "1.45 nm², 101 atoms before the gas, 1×1 k-points and 540 eV", "whole_molecule": {"held_by": "no bond or hydrogen bond, going by distances", "shortest_distances_Å": {"its C to the face's H": 2.11}, "bader_charge_of_the_bound_molecule_e": 0.08, "binding_energy_eV": {"r²SCAN+rVV10": -1.08, "rev-vdW-DF2": -0.96, "optB88-vdW": -1.28, "HSE06-D3(BJ)": -1.19, "ωB97M-V": -1.16, "spread": "0.32 eV (30%)"}, "vibrations": "calculated", "desorption": {"log10_prefactor_per_second_at_250_C": 17.9, "log10_rate_constant_per_second": {"r²SCAN+rVV10": [6.6, 8.8, 10.2], "rev-vdW-DF2": [8.0, 9.9, 11.2], "optB88-vdW": [4.2, 6.8, 8.6], "HSE06-D3(BJ)": [5.3, 7.7, 9.3], "ωB97M-V": [5.6, 8.0, 9.6], "spread": [3.8, 3.1, 2.6]}}}, "fastest_reaction_by_r²SCAN+rVV10_at_250_C": {"equation": "O–H* + Ru(C₆H₆)(chd) → O–Ru(C₆H₆)(chd·H)*", "doubts": ["Its top is the highest structure on the lowest way through all that DFT's search calculated, and may be no true saddle.", "Some of these results are doubtful; see the notes after them."], "sort": "addition of the face's O–H to its chd ligand and its Ru", "lengths_at_its_top_Å": {"O–H, parting": 1.34, "H–C, forming": 1.45, "Ru–O, forming": 3.23}, "bader_charge_of_the_gas's_atoms_at_its_end_e": 0.79, "barrier_eV": {"r²SCAN+rVV10": 0.31, "rev-vdW-DF2": 0.26, "optB88-vdW": 0.26, "HSE06-D3(BJ)": 0.36, "ωB97M-V": 0.37, "spread": "0.11 eV (35%)"}, "reaction_energy_eV": {"r²SCAN+rVV10": -1.37, "rev-vdW-DF2": -1.22, "optB88-vdW": -1.64, "HSE06-D3(BJ)": -1.33, "ωB97M-V": -1.46, "spread": "0.42 eV (31%)"}, "vibrations": "calculated", "log10_prefactor_per_second_at_250_C": 12.4, "notes_on_the_results": {"doubts": ["An approximate top stands in for its transition state, so its rate is rough. By r²SCAN+rVV10 at 250 °C its product mostly falls back, so its rate rests on the assumed further step, and would be higher if that is quicker."]}}, "log10_rate_of_the_fastest_reaction_per_site_per_second": {"r²SCAN+rVV10": [0.0, -3.0, -4.9], "rev-vdW-DF2": [-1.8, -4.4, -6.1], "optB88-vdW": [2.8, -0.4, -2.7], "HSE06-D3(BJ)": [-0.6, -3.3, -5.2], "ωB97M-V": [1.1, -2.0, -4.2], "spread": [4.6, 4.0, 3.4]}, "other_reactions": [{"equation": "O–H* + Ru(C₆H₆)(chd) → O–Ru(chd)(C₆H₆·H)*", "doubts": ["Some of these results are doubtful; see the notes after them."], "r²SCAN+rVV10": {"reaction_energy_eV": -0.51}, "notes_on_the_results": {"doubts": ["At 250 °C its product mostly falls back.", "Another proposed path, which might be lower, came to nothing in DFT.", "A path with a saddle 0.33 eV lower was passed over, for its poorer product or its other stages.", "Its reaction energy is that of a lower form of the product, to which no way was calculated."]}}, {"equation": "Ru(C₆H₆)(chd) → Ru(C₆H₆)* + chd, with further changes of bonds", "doubts": ["Its rate, and any one energy for its whole equation, let the by-product leave as the product takes its settled form, which has more bonds to the face. No barrier to that was searched for, so the rate is an upper limit."], "r²SCAN+rVV10": {"reaction_energy_with_the_by_product_in_the_gas_eV": 1.05}, "notes_on_the_results": {"doubts": ["Bonds other than its own changed too, and the energies include that."]}}]}}, "inhibitor_on_the_clean_surfaces": {"Ru(0001)": {"cell": "1.01 nm², 64 atoms before the gas, 3×3 k-points and 540 eV", "whole_molecule": {"held_by": "4 bonds between its C and the face's Ru, 2 bonds between its O and the face's Ru and 1 bond between its H and the face's Ru", "shortest_distances_Å": {"its C to the face's Ru": 2.18, "its O to the face's Ru": 2.11, "its H to the face's Ru": 1.83}, "its_most_stretched_bond": "C–H, by 9%", "bader_charge_of_the_bound_molecule_e": -0.6, "binding_energy_eV": {"r²SCAN+rVV10": -2.17, "rev-vdW-DF2": -1.67, "optB88-vdW": -1.52, "spread": "0.65 eV (30%)"}, "vibrations": "calculated", "desorption": {"log10_prefactor_per_second_at_250_C": 20.0, "log10_rate_constant_per_second": {"r²SCAN+rVV10": [-6.1, -1.1, 2.3], "rev-vdW-DF2": [-0.2, 3.7, 6.3], "optB88-vdW": [1.5, 5.1, 7.5], "spread": [7.6, 6.2, 5.2]}}}, "fastest_reaction_by_r²SCAN+rVV10_at_250_C": {"equation": "Hacac → C₅H₇O₂* + H*, by C–H scission", "doubts": ["Some of these results are doubtful; see the notes after them."], "sort": "scission of one of its C–H bonds", "lengths_at_its_top_Å": {"C–H, parting": 1.39}, "bader_charge_of_the_gas's_atoms_at_its_end_e": -1.01, "barrier_eV": {"r²SCAN+rVV10": 0.03, "rev-vdW-DF2": 0.03, "optB88-vdW": 0.06, "spread": "0.03 eV"}, "vibrations": "calculated", "notes_on_the_results": {"doubts": ["Its reaction energy is that of a lower form of the product, to which no way was calculated."]}}, "log10_rate_of_the_fastest_reaction_per_site_per_second": {"r²SCAN+rVV10": [5.4, 5.4, 5.3], "rev-vdW-DF2": [5.4, 5.4, 5.3], "optB88-vdW": [5.4, 5.4, 5.3], "spread": [0.0, 0.0, 0.0]}, "other_reactions": [{"equation": "Hacac → acac* + H*, by O–H scission", "doubts": ["Some of these results are doubtful; see the notes after them."], "notes_on_the_results": {"doubts": ["Its reaction energy is that of a lower form of the product, to which no way was calculated."]}}]}, "SiO₂": {"cell": "1.45 nm², 101 atoms before the gas, 1×1 k-points and 540 eV", "whole_molecule": {"held_by": "1 hydrogen bond between its O and the face's H", "shortest_distances_Å": {"its O to the face's H": 1.67}, "bader_charge_of_the_bound_molecule_e": 0.05, "binding_energy_eV": {"r²SCAN+rVV10": -1.15, "rev-vdW-DF2": -1.07, "optB88-vdW": -1.32, "HSE06-D3(BJ)": -1.18, "ωB97M-V": -1.15, "spread": "0.25 eV (22%)"}, "vibrations": "calculated", "desorption": {"log10_prefactor_per_second_at_250_C": 18.1, "log10_rate_constant_per_second": {"r²SCAN+rVV10": [5.5, 7.9, 9.5], "rev-vdW-DF2": [6.5, 8.7, 10.2], "optB88-vdW": [3.5, 6.3, 8.2], "HSE06-D3(BJ)": [5.1, 7.6, 9.3], "ωB97M-V": [5.5, 7.9, 9.6], "spread": [3.0, 2.4, 2.0]}}}, "fastest_reaction_by_r²SCAN+rVV10_at_250_C": {"equation": "OH* + Hacac → acac* + H₂O", "doubts": ["Some of these results are doubtful; see the notes after them."], "sort": "condensation of its O–H with the face's O–H group", "lengths_at_its_top_Å": {"O–H, parting": 1.37, "Si–O, parting": 1.82, "H–O, forming": 1.07, "Si–O, forming": 1.77}, "barrier_eV": {"r²SCAN+rVV10": 1.35, "rev-vdW-DF2": 1.36, "optB88-vdW": 1.5, "HSE06-D3(BJ)": 1.45, "ωB97M-V": 1.43, "spread": "0.15 eV (11%)"}, "desorption_barrier_of_the_by_product_eV": {"rev-vdW-DF2": 0.36, "optB88-vdW": 0.45, "HSE06-D3(BJ)": 0.33, "ωB97M-V": 0.49}, "vibrations": "calculated", "log10_prefactor_per_second_at_250_C": 11.8, "notes_on_the_results": {"doubts": ["A stretch of its way has no located saddle, and a higher one may lie there."]}}, "log10_rate_of_the_fastest_reaction_per_site_per_second": {"r²SCAN+rVV10": [-4.3, -3.6, -3.2], "rev-vdW-DF2": [-5.4, -4.6, -4.0], "optB88-vdW": [-4.3, -3.5, -3.0], "HSE06-D3(BJ)": [-4.3, -4.2, -3.7], "ωB97M-V": [-4.2, -4.0, -3.8], "spread": [1.2, 1.1, 1.0]}, "other_reactions": [{"equation": "Hacac → acac* + H*, by O–H scission, opening one of the face's Si–O bonds", "notes_on_the_results": {"doubts": ["At 250 °C its product mostly falls back."]}}]}}, "inhibitor_layers": {"Ru(0001)": {"form": "a layer of C₅H₇O₂ from Hacac, held by C–Ru and O–Ru bonds (Hacac → C₅H₇O₂* + ½ H₂)", "molecules_in_the_cell": 4, "molecules_per_nm2": 2.5, "height_Å": 4.5, "bonds_to_the_face": {"C–Ru": {"for_each_molecule": 3.0, "mean_Å": 2.25}, "O–Ru": {"for_each_molecule": 1.8, "mean_Å": 2.17}}, "share_of_the_face_hidden_from_above": 0.89, "widest_opening_from_above_Å": 1.5, "widest_opening_with_one_missing_Å": 3.9, "energy_of_adding_the_first_eV": {"r²SCAN+rVV10": -2.35, "rev-vdW-DF2": -1.91, "optB88-vdW": -1.8, "spread": "0.55 eV (23%)"}}, "SiO₂": {"doubts": ["Some of these results are doubtful; see the notes after them."], "molecules_in_the_cell": 1, "molecules_per_nm2": 0.7, "height_Å": 4.3, "bonds_to_the_face": {"O–Si": {"for_each_molecule": 2.0, "mean_Å": 1.82}}, "hydrogen_bonds": {"the face's O–H to its O": {"for_each_molecule": 1.0, "mean_Å": 1.97}}, "share_of_the_face_hidden_from_above": 0.24, "widest_opening_from_above_Å": 8.0, "face's_protons_left_in_the_cell": {"O–H": 7}, "energy_of_adding_the_first_eV": {"r²SCAN+rVV10": -1.19, "rev-vdW-DF2": -1.0, "optB88-vdW": -1.19, "HSE06-D3(BJ)": -1.16, "ωB97M-V": -1.25, "spread": "0.25 eV (21%)"}, "notes_on_the_results": {"doubts": ["By r²SCAN+rVV10 this form wouldn't be taken up in 100 s at 100 Pa and then stay for a second, between 100 and 300 °C, so the layer may not form.", "The layer that we call full hides 24% of the face, not counting the face's own groups, and has an opening 8.0 Å wide. One more molecule can be added, and only our criterion on its energy stops the layer there."]}}}, "precursor_on_a_full_layer": {"Ru(0001)": {"cell": "1.57 nm², with 156 atoms in the slab and its layer, 2×2 k-points and a cutoff of 540 eV", "whole_molecule": {"held_by": "no bond or hydrogen bond, going by distances", "shortest_distances_Å": {"its H to an inhibitor's O": 2.27}, "height_of_its_Ru_above_the_undisturbed_layer's_highest_heavy_atom_Å": 0.0, "bader_charge_of_the_bound_molecule_e": 0.0, "binding_energy_eV": {"r²SCAN+rVV10": -0.88, "rev-vdW-DF2": -0.76, "optB88-vdW": -1.02, "spread": "0.26 eV (30%)"}, "vibrations": "estimated", "desorption": {"log10_prefactor_per_second_at_250_C": 17.9, "log10_rate_constant_per_second": {"r²SCAN+rVV10": [8.7, 10.5, 11.7], "rev-vdW-DF2": [10.2, 11.7, 12.7], "optB88-vdW": [7.1, 9.2, 10.5], "spread": [3.1, 2.5, 2.2]}}}, "fastest_reaction_by_r²SCAN+rVV10_at_250_C": {"equation": "Ru(C₆H₆)(chd) → C₁₂H₁₃Ru* + H*, by C–H scission", "doubts": ["Some of these results are doubtful; see the notes after them."], "sort": "scission of one of its C–H bonds", "lengths_at_its_top_Å": {"C–H, parting": 1.53}, "barrier_eV": {"r²SCAN+rVV10": 1.28, "rev-vdW-DF2": 1.2, "optB88-vdW": 1.17, "spread": "0.11 eV (9%)"}, "reaction_energy_eV": {"r²SCAN+rVV10": 0.2, "rev-vdW-DF2": 0.3, "optB88-vdW": -0.05, "spread": "0.35 eV (175%)"}, "vibrations": "estimated", "log10_prefactor_per_second_at_250_C": 11.8, "notes_on_the_results": {"doubts": ["By r²SCAN+rVV10 at 250 °C its H could return within a second, so its rate holds only if that H is carried off.", "Its saddle wasn't followed down to the reactants and the products.", "The search moved inhibitors by up to 4.6 Å across the face, and the energies include that. No barrier to those moves was calculated, so the layer may block more than this shows."]}}, "log10_rate_of_the_fastest_reaction_per_site_per_second": {"r²SCAN+rVV10": [-5.5, -4.9, -4.4], "rev-vdW-DF2": [-6.1, -5.3, -4.8], "optB88-vdW": [-2.6, -2.5, -2.4], "spread": [3.5, 2.8, 2.4]}}, "SiO₂": "It wasn't calculated, since this layer isn't shown to stay at any of these temperatures, by any of the methods."}, "precursor_on_a_layer_with_one_molecule_missing": {"SiO₂": "It wasn't calculated, since this layer isn't shown to stay at any of these temperatures, by any of the methods."}, "comparison": {"about": "These are calculated steps on ideal slabs, and no forecast of whether or where a film grows, even where the methods agree. A rule that we built on such steps called 22 of 50 published cases of selective deposition rightly (44%), where always saying “no selectivity” gets 25. What follows comes from the same states as the rates above. The precursor's uptake is how often an empty site gains it for at least a second. Where the bound molecule stays that long, every collision is assumed to count, less any that a calculated saddle before that state turns back. Otherwise it's the collisions times the chance of its likeliest reaction that leaves its central atom there. It has a range where a product can fall back or carry that atom off, or where the whole molecule, if it ignored its neighbours, would fill most sites but leaves within a second, as the further step that uses that state up takes a second or no time. Where r²SCAN+rVV10 has a by-product leave within that second, its calculated exit is the further step, and gives no range. By our own criterion the inhibitor stays where a lone molecule takes the layer's form within 100 s at 100 Pa, and then can't return to the gas within a second. A form that loses an H to a metal, or an acidic one to a bare metallic nitride's N or a metal's adsorbed O (whose hop to the metal is assumed), stays instead unless it's over 0.2 eV uphill in free energy, with that H adsorbed or gone as H₂ at 0.1 Pa, and always where we lack the H's energy. The layer is then taken to be complete, unless heat removes one of its molecules, or takes one over the top of a scission on a metal (other than a β hydrogen's), within a second, which may only thin it, and the precursor then has no rate. Nor has it where a form that wouldn't last crosses such a top, or loses one of two fragments other than H, sooner than it returns to the gas. Otherwise, where no form stays the surface is taken to be clean, though a few molecules may still break there, and where only another form does, whose layer wasn't calculated, the precursor has no rate. A layer is full by our own cut-off on what a further molecule gains, and a missing molecule's site is as it was before the inhibitor came. Further bonds, cross-links and reactions of a molecule's leftover ligands are left out, and only a few sorts of loss were searched. A form that has given off a by-product is assumed not to return, though on a hydroxylated oxide it might, by taking a neighbouring OH's proton.", "the_inhibitor's_fate": {"Ru(0001)": {"note": "These leave out its decomposition, which has no calculated rate.", "r²SCAN+rVV10": ["stays unless it decomposes", "stays unless it decomposes", "stays unless it decomposes"], "rev-vdW-DF2": ["stays unless it decomposes", "stays unless it decomposes", "stays but may not fill its layer"], "optB88-vdW": ["stays unless it decomposes", "stays unless it decomposes", "stays but may not fill its layer"]}, "SiO₂": {"r²SCAN+rVV10": ["reacts too slowly to stay", "doesn't stay", "doesn't stay"], "rev-vdW-DF2": ["reacts too slowly to stay", "doesn't stay", "doesn't stay"], "optB88-vdW": ["reacts too slowly to stay", "doesn't stay", "doesn't stay"], "HSE06-D3(BJ)": ["reacts too slowly to stay", "doesn't stay", "doesn't stay"], "ωB97M-V": ["reacts too slowly to stay", "reacts too slowly to stay", "doesn't stay"]}}, "log10_of_the_precursor's_uptake_on_Ru(0001)_over_that_on_SiO₂": {"without the inhibitor": {"r²SCAN+rVV10": ["0.0 to 4.2", "0.0 to 7.1", "0.1 to 9.0"], "rev-vdW-DF2": ["0.0 to 6.0", "0.0 to 8.6", "0.3 to 10.3"], "optB88-vdW": ["0.0 to 1.1", "0.0 to 4.5", "0.0 to 6.9"], "spread": [4.9, 4.1, 3.4]}}, "at_250_C": {"the inhibitor": "By r²SCAN+rVV10, on Ru(0001) the inhibitor stays unless it decomposes, and on SiO₂ it doesn't stay. On Ru(0001) no rate is given for the layer's loss by heat or H₂. On SiO₂ the inhibitor would react in about 10^3.6 s, so a longer dose or a slightly lower barrier would leave some of it. The film's own surface is like Ru(0001), so in this model further doses of the inhibitor would fare on the film as they do there.", "without the inhibitor": "By r²SCAN+rVV10, on Ru(0001) the precursor binds by 4.0 eV and stays, and is assumed to be taken up at every collision, which is an upper limit, as any barrier on its way in is left out. On Ru(0001) its bound state already has a bond far longer than in the gas, and so is partly reacted. On SiO₂ the precursor is taken up by reacting (O–H* + Ru(C₆H₆)(chd) → O–Ru(C₆H₆)(chd·H)*), at very roughly 10^-3 s⁻¹, or at very roughly 10^4 s⁻¹ if that product, which can fall back, is used up at once. On SiO₂ the top is approximate, so the rate is rough. On SiO₂ that reaction may have an easier way than the one that is given, so the rate may be too low. Its calculated uptake is left undecided between the two by all 3 methods."}}, "run_times": {"about": "Measured hours of all the calculations that this pair draws on, most of which other records share. A card is a GPU.", "programs": ["dft", "dft", "PET-MAD-S 1.6.0", "simple-dftd3 1.7"], "r²SCAN+rVV10": {"core_hours": 2026.46, "card_hours": 0.62}, "rev-vdW-DF2": {"core_hours": 202.56}, "optB88-vdW": {"core_hours": 204.03}, "HSE06-D3(BJ)": {"core_hours": 2.61, "card_hours": 0.15}, "ωB97M-V": {"core_hours": 10.02, "card_hours": 0.33}, "searches, and other runs": {"core_hours": 759.95, "card_hours": 0.38}}}